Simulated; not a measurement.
{"formula": "Sc3Cu", "space_group": "Pnma", "property": "magnetic ground state among collinear orders", "method": {"name": "r²SCAN", "program": "dft", "known_error": "On metals with no moment on V to Ni or in an f shell in our tests, it told rightly whether a magnet has a net moment or is an antiferromagnet in 4 of 7, gave moments to 7 of 18 that have no magnetic order, and made weak magnets' moments several times too large. Its competing phases and elements may have used any of our builds. Put on one zero, their energies agreed within 0.13 meV per atom in nine of ten, but about one magnetic run in fifty ended in another state."}, "structure": {"cell": {"a": 6.253, "b": 8.831, "c": 6.062}, "sites": [["Sc", "4c", 0.0163, 0.25, 0.1123], ["Sc", "8d", 0.2118, 0.0566, 0.7089], ["Cu", "4c", 0.4441, 0.25, 0.9736]], "relaxed_in": "r²SCAN", "starting_structure": "a calculated one from the Alexandria database"}, "values": {"magnetic_order": "none", "kind_of_order_is_decided_in_this_method": true, "net_moment_μB_per_formula_unit": 0.0}, "ground_state": {"method": "r²SCAN", "program": "dft", "energy_above_hull_meV_per_atom": 20}, "notes_on_the_results": {"notes": ["No lower state came from starting with parallel spins."]}}